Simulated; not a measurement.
{"formula": "AlNbO4", "space_group": "C2/m", "property": "relaxed structure and formation energy", "method": {"name": "r²SCAN", "program": "dft", "known_error": "On oxides and halides in our tests, it missed measured formation enthalpies by 0.07 eV per atom and volumes by 1% on average. Its competing phases and elements may have used any of our builds. Put on one zero, their energies agreed within 0.13 meV per atom in nine of ten, but about one magnetic run in fifty ended in another state."}, "notes": ["A learned potential took the relaxation's first steps, and DFT finished it. No distortion of lower symmetry was looked for, except any that an order of spins or orbitals brings, so the crystal may be unstable against one.", "The hull is built from a list of measured and predicted phases of these elements, in the same method. Most of those were relaxed by a learned potential and then loosely by DFT, which in a few left the potential's cell as it was.", "In our tests the cohesive energies of 22 transition metals missed by 0.4 eV per atom on average, and a compound carries its elements' errors in proportion.", "A label such as Al1 counts that element's sites, in the structure's order.", "A crystal with this formula and space group has been made, but this one began from another, predicted structure, and needn't have the same arrangement of atoms.", "The formation energy is relative to fcc Al, bcc Nb and O₂ molecules.", "The relaxed crystal is itself among the listed phases, one from the Materials Project.", "In a wide-gap oxide of Ti, V, Nb, Ta, Mo or W, the gap in r²SCAN is typically 0 to 15% below the measured edge of absorption, by our tests."], "values": {"formation_energy_eV_per_atom": -3.052, "energy_above_hull_meV_per_atom": 39, "cohesive_energy_eV_per_atom": 6.62, "band_gap_eV": 3.39, "gap_is_direct": false, "least_direct_gap_eV": 3.59, "density_g_per_cm3": 4.32, "volume_Å3_per_atom": 11.77, "magnetic_order": "none", "dimensions_of_bonding": 3, "is_polar": false, "nearest_neighbours_Å": {"Nb–O": 1.78, "Al–O": 1.82}, "neighbours": {"Al1 and Al2": "6 O at 1.82 to 2.11 Å [AlO₆ octahedron, uneven bonds, angles 78 to 103°]", "Nb1": "6 O at 1.80 to 2.28 Å [NbO₆ octahedron, uneven bonds, angles 73 to 109°]", "Nb2": "6 O (5 at 1.78 to 2.01 and 1 at 2.42 Å) [NbO₆ octahedron, uneven bonds, angles 74 to 107°]", "O1": "2 Al at 1.84 and 1.95 Å and 1 Nb at 1.91 Å", "O2": "1 Al at 1.82 Å and 2 Nb at 1.91 and 2.28 Å", "O3 and O4": "1 Nb at 1.78 to 1.80 Å and 1 Al at 1.82 to 1.85 Å (Nb–O–Al 166 to 173°)", "O5": "2 Nb at 1.99 Å and 2 Al at 2.07 and 2.11 Å", "O6": "2 Al at 1.93 Å (154° apart) and 2 Nb at 2.13 and 2.42 Å", "O7": "1 Al at 1.92 Å and 2 Nb at 1.96 Å", "O8": "2 Al at 1.93 Å and 1 Nb at 2.01 Å"}, "shortest_distances_of_other_pairs_Å": {"Al–Al": 3.05, "Al–Nb": 3.08, "Nb–Nb": 3.48}, "lowest_mixture_of_other_formulas": [{"formula": "Nb2O5", "space_group": "C2/c", "share_of_atoms": 0.583, "formation_energy_eV_per_atom": -2.889, "structure_is_from": "the Materials Project"}, {"formula": "Al2O3", "space_group": "R-3c", "share_of_atoms": 0.417, "formation_energy_eV_per_atom": -3.308, "structure_is_from": "the Materials Project"}], "energy_above_that_mixture_meV_per_atom": 12}, "structure": {"cell": {"a": 12.052, "b": 3.76, "c": 13.015, "beta": 106.65}, "sites": [["Al", "4i", 0.0946, 0, 0.3439], ["Al", "4i", 0.195, 0, 0.1537], ["Nb", "4i", 0.1074, 0, 0.8655], ["Nb", "4i", 0.1979, 0, 0.6347], ["O", "4i", 0.0573, 0, 0.188], ["O", "4i", 0.0621, 0, 0.683], ["O", "4i", 0.1332, 0, 0.0086], ["O", "4i", 0.1379, 0, 0.4924], ["O", "4i", 0.258, 0, 0.3223], ["O", "4i", 0.269, 0, 0.8289], ["O", "4i", 0.3522, 0, 0.1469], ["O", "4i", 0.3693, 0, 0.6525]], "relaxed_in": "r²SCAN", "before_relaxation": {"source": "a calculated one from the Materials Project", "space_group": "C2/m", "cell": {"a": 12.218, "b": 3.803, "c": 13.196, "beta": 106.66}, "sites": [["Al", "4i", 0.096, 0, 0.3437], ["Al", "4i", 0.1957, 0, 0.1537], ["Nb", "4i", 0.1065, 0, 0.8659], ["Nb", "4i", 0.1958, 0, 0.6343], ["O", "4i", 0.0586, 0, 0.1883], ["O", "4i", 0.0603, 0, 0.683], ["O", "4i", 0.1323, 0, 0.0093], ["O", "4i", 0.1364, 0, 0.4916], ["O", "4i", 0.2584, 0, 0.3222], ["O", "4i", 0.2682, 0, 0.8294], ["O", "4i", 0.3513, 0, 0.1462], ["O", "4i", 0.3678, 0, 0.6522]]}}, "notes_on_the_results": {"notes": ["Through its 6 O, Al1 shares edges with 1 Al and 3 Nb, and corners with 2 Al (Al–O–Al 155°) and 2 Nb. Through its 6 O, Al2 shares edges with 1 Al and 4 Nb, and corners with 2 Al (Al–O–Al 154°) and 2 Nb. Through its 6 O, Nb1 shares edges with 3 Al and 1 Nb, and corners with 2 Al and 2 Nb (Nb–O–Nb 147°). Through its 6 O, Nb2 shares edges with 4 Al and 1 Nb, and corners with 2 Al and 2 Nb (Nb–O–Nb 142°).", "The crystal lies 39 meV per atom above another structure of this formula, one from the Materials Project in space group C2/m too but with its atoms arranged differently. That structure has a formation energy of −3.091 eV per atom and 11.8 Å³ per atom, and is listed with 12 atoms in its primitive cell. On its own mesh of k-points, that structure's gap is 4.1 eV in r²SCAN.", "No moments survive from a start with parallel spins.", "The band gap is indirect, from a point near k = (0.99, 0.21, −0.47) to Γ. The least direct gap lies at the zone-boundary point k = (1, 0, −0.5). Here k is in the reciprocal axes of the conventional cell."]}, "run_times": {"relaxation_and_ground_state": ["The learned potential PET-MAD, first guess at the structure, which DFT may not use (24 atoms): 22 s on 4 vCPUs (AMD EPYC).", "r²SCAN single point (24 atoms, 36 k-points, spin-polarised): 21 s on 4 vCPUs (AMD EPYC).", "r²SCAN single point (24 atoms, 144 k-points): 9 s on 16 vCPUs (AMD EPYC).", "r²SCAN relaxation (24 atoms, 36 k-points, 6 steps): 9 s on 16 vCPUs (AMD EPYC).", "r²SCAN single point with band energies, 2 runs (24 atoms, 36 k-points): 10 s (bands at 35 k-points) and 11 s (bands at 99 k-points) on 16 vCPUs (AMD EPYC).", "Together these used 13 vCPU-minutes."]}}